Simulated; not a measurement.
{"formula": "Y2Rh3Pt", "space_group": "R-3m", "property": "Bader charges", "method": {"name": "r²SCAN, with Bader's analysis of the density", "program": "our DFT code", "known_error": "In our tests on over 100 crystals, our DFT code's and VASP's mean charges of an element differed by 0.01 e in the median, and by about 0.3 e at most, in perchlorates, where our DFT code's match a calculation with all the electrons."}, "notes": ["A Bader charge is not an oxidation state: in a salt it's usually smaller, and in an alloy it also counts how the atoms share the space.", "Our own script averages the atoms' charges, and gives any maximum of the density on a bond between two like atoms of a non-metal or metalloid to those atoms.", "Electrons between the atoms, as in an electride, count as an atom's unless the density has a maximum there.", "The values leave out spin–orbit coupling."], "structure": {"cell": {"a": 5.322, "c": 13.072}, "sites": [["Y", "6c", 0, 0, 0.3758], ["Rh", "9d", 0.5, 0, 0.5], ["Pt", "3a", 0, 0, 0]], "relaxed_in": "r²SCAN", "starting_structure": "a calculated one from the Alexandria database"}, "values": {"mean_charges_e": {"Y": 1.68, "Rh": -0.75, "Pt": -1.12}, "mean_basin_volumes_Å3": {"Y": 14.6, "Rh": 18.8, "Pt": 21.2}}, "ground_state": {"method": "r²SCAN", "program": "our DFT code", "energy_above_hull_meV_per_atom": 0, "magnetic_order": "none"}, "run_times": {"this_property": ["Our DFT code, r²SCAN single point with Bader charges (6 atoms, 1,024 k-points): 19 s on 4 vCPUs (AMD EPYC)."]}}